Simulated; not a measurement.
{"formula": "La3Ni4", "space_group": "Immm", "property": "orbital make-up of the electronic states", "method": {"name": "r²SCAN, with Löwdin's projections of the states", "program": "our DFT code", "known_error": "In our tests on 61 crystals, our DFT code and VASP agreed within 0.05 eV on a centre and 1 point on a share nine times in ten, but another choice of orbitals often changes a share by 10 to 60% of itself, and typically moves a centre by 0.1 eV, or by 0.3 for an early metal's d and 0.7 for a metal's p."}, "notes": ["Our DFT code projects the states on free atoms' orbitals, made orthogonal by Löwdin's method, and our own script averages over energy, so counts and shares are approximate.", "A shell's centre is the mean energy of the middle 80% of its filled states, over all its element's atoms, and its marks are the means around their 10% and 90% points. Its count includes its share of the bonds, so a formally empty shell has one too.", "Energies are from the Fermi level, and states are counted down to −12 eV, or −17 for La 5d. A shell may have gaps between its marks, so its centre is a mean and needn't be a level. Weight in a distant band can pull a mark far out, and the centre too.", "Densities of states are of both spins, and are converged to about 5%, except beside narrow peaks and in dips. Those at the Fermi level are averaged over about 0.1 eV, so beside a steep edge they take in its tail.", "The rest of the states lies in shells that aren't named, such as most elements' outer s, or in no orbital, as between the atoms. Most metals' empty p shells aren't projected on, so their neighbours' counts and shares take in part of that weight.", "The d shell of La is wide enough to take in part of the neighbours' states, so its weight in the filled states and at the Fermi level can be too high.", "The f shell of La is empty in the free atom, so its count is mixed in from other states, and its weight in the filled states and at the Fermi level depends much on the projection."], "values": {"filled_shells": {"La 5d": {"electrons_per_atom": 2.3, "centre_eV": -2.14, "lower_mark_eV": -3.9, "upper_mark_eV": -0.4}, "La 4f": {"electrons_per_atom": 0.2, "centre_eV": -1.68, "lower_mark_eV": -2.9, "upper_mark_eV": -0.4}, "Ni 3d": {"electrons_per_atom": 8.9, "centre_eV": -1.87, "lower_mark_eV": -2.8, "upper_mark_eV": -0.9}}, "states_at_the_fermi_level_per_eV_per_atom": 0.82, "mean_states_per_eV_per_atom_in_ranges_from_the_fermi_level": {"−1.5 to 0 eV": 1.49, "−0.3 to 0 eV": 0.87, "0 to 0.3 eV": 0.85, "0 to 1.5 eV": 1.05}, "shares_at_the_fermi_level_percent": {"La 5d": 41, "Ni 3d": 38, "La 4f": 4, "the rest": 17}, "states_at_the_fermi_level_per_eV_per_atom_of_its_element": {"La 5d": 0.78, "La 4f": 0.071, "Ni 3d": 0.54}}, "structure": {"cell": {"a": 4.003, "b": 4.115, "c": 18.041}, "sites": [["La", "2a", 0, 0, 0], ["La", "4j", 0.5, 0, 0.3209], ["Ni", "4i", 0, 0, 0.4345], ["Ni", "4j", 0.5, 0, 0.1385]], "relaxed_in": "r²SCAN", "starting_structure": "a guess, made by putting other elements into another crystal's structure, and relaxing or resizing it with learned potentials"}, "ground_state": {"method": "r²SCAN", "program": "our DFT code", "energy_above_hull_meV_per_atom": 10, "magnetic_order": "none"}, "notes_on_the_results": {"notes": ["Within 1.5 eV of the Fermi level the density of states, per eV and atom and averaged over about 0.1 eV, is highest (3.26) at −1.15 eV. It stays above half of that from −2.83 to −0.98 eV, which reaches beyond those 1.5 eV. Within 1.5 eV of the Fermi level it is lowest (0.28) at −0.55 eV.", "The remaining notes are on the crystal's structure and ground state.", "Another structure of this formula, one from Alexandria in space group Cmcm, lies 5 meV per atom below the crystal."]}, "run_times": {"this_property": ["Our DFT code, r²SCAN single point with density of states (7 atoms, 9×9×9 k-mesh, 17×17×17 k-mesh for the density of states): 45 s on 16 vCPUs (AMD EPYC)."]}}